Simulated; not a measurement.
{"formula": "Fe3O2(PO4)2", "space_group": "P2_1/c", "property": "altermagnetism and spin splitting", "method": {"name": "r²SCAN+U (U = 2.5 eV on Fe)", "program": "dft", "known_error": "Its classing of a given order agreed with a second analysis for all 137 antiferromagnets in our tests, and r²SCAN overstated the largest splitting by 40% in the one metal that we set against photoemission (Yang et al., arXiv:2405.12575)."}, "notes": ["These values belong to the calculated collinear order, which may well not be the real one, and another order would have others.", "A mean splitting is over a k-mesh with points where symmetry allows no splitting, which in our tests made it typically 5% too low, and can hide most of a small one.", "The remaining notes are on the crystal's structure and ground state.", "In our tests on oxides, the gap in r²SCAN with a U missed measured ones by 0.5 eV on average, and was about as often too wide as too narrow.", "r²SCAN+U can choose the wrong magnetic order, or give one to a crystal that really has none."], "caution": "The crystal's structure or ground state is in some doubt; see the notes after the results.", "values": {"is_altermagnet": true, "largest_spin_moment_within_a_sphere_μB": 3.92, "wave_type": "d", "mean_splitting_in_the_top_1_eV_of_filled_states_eV": 0.016, "mean_splitting_in_the_bottom_1_eV_of_empty_states_eV": 0.007, "largest_splitting_in_those_filled_states_eV": 0.113, "is_clearly_below_other_sorts_of_order": false, "best_other_order_less_best_altermagnet_meV_per_magnetic_atom": 0.3}, "structure": {"cell": {"a": 7.351, "b": 7.249, "c": 7.329, "beta": 118.24}, "sites": [["Fe", "2a", 0, 0, 0], ["Fe", "4e", 0.2583, 0.2226, 0.774], ["P", "4e", 0.2541, 0.633, 0.9935], ["O", "4e", 0.0715, 0.7285, 0.4069], ["O", "4e", 0.2124, 0.5093, 0.8054], ["O", "4e", 0.2004, 0.1468, -0.0044], ["O", "4e", 0.252, 0.5168, 0.1646], ["O", "4e", 0.4527, 0.7406, 0.0668]], "relaxed_in": "r²SCAN+U (U = 2.5 eV on Fe)", "starting_structure": "a calculated one from the Materials Project"}, "ground_state": {"method": "r²SCAN+U", "program": "dft", "energy_above_hull_meV_per_atom": 59, "magnetic_order": "antiferromagnetic"}, "notes_on_the_results": {"notes": ["In the calculated order, spins are opposed in half of the Fe1–Fe2 pairs at 2.84 Å and in half at 3.45 Å. An element's sites are numbered as they come in the structure. The real crystal's pattern can be another.", "It is an altermagnet, of d-wave type. No translation or inversion takes one spin's atoms to the other's, but a glide reflection does. So the two spins' bands are split, with a sign that changes across two surfaces through Γ. Of the orders that were searched, the best that isn't an altermagnet lies within 0.5 meV per Fe of it, which is too close to rank. That compares the best order of each sort on the structure and k-points of the search's rougher runs, and so leaves out what each gains by relaxing. An order that alternates from cell to cell is no altermagnet. For each of the 7 distinct ways to double the cell, the one that is most like this order was also run, with no atom moved from this order's own relaxed structure. The lowest of those, which alternates across the (100) planes, lies 2.3 meV per Fe higher. The energy that is given for the best other order counts the lowest of the doubled cells too.", "The splittings leave out spin–orbit coupling, and are between each band and the same band of the other spin at its k-point. The largest splitting found in the top 1 eV of the filled states is 0.11 eV, between −0.54 and −0.43 eV from the valence top, at a point near k = (0.35, 0.33, 0.26). Bands are paired in order of energy, which understates a splitting where they cross. Here k is in the reciprocal axes of the conventional cell.", "The remaining notes are on the crystal's structure and ground state.", "Learned potentials relaxed some other structures of this formula and put them higher, and DFT didn't calculate them, so one may still be lower.", "In its magnetic order, a distortion shifts atoms by up to 0.02 Å, which is averaged out in the structure that is given."]}, "run_times": {"this_property": ["r²SCAN+U single point, 8 runs (spin-polarised): from 31 s (30 atoms, 64 k-points) to 87 s (60 atoms, 32 k-points) on 16 vCPUs (AMD EPYC), summing to 8.2 min."]}}